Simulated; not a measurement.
{"material": "amorphous SiO₂/largely crystalline HfO₂ with an oxide layer of 75% Sr and 25% Sc", "family": "dipole layers between amorphous silica and largely crystalline hafnia", "design": {"dopant": "Sc", "codopant": "Sr", "share": 75}, "added_cations_1e14_per_cm2": {"Sc": 1.81, "Sr": 5.44}, "method": "Learned potentials made this structure. NEP89 quenched the two films, and PET-MAD relaxed them, and then, with every mass set to 25 u, melted the middle of the stack at 5000 K, held it at 3200 K for 4.5 ps, cooled it to 1400 K in 9 ps and then to 100 K, and relaxed it. r²SCAN at 500 eV (PAW, Γ point, dipole correction) then relaxed it for up to 12 steps, towards 0.12 eV/Å. Atoms tagged 0 stayed where the potentials put them, and those tagged 2 moved as one body. The undoped stacks' and crystalline oxides' values were calculated beforehand in the DFT code, with the same PAW files. A threshold shift is the vacuum step of a blank, which is the same stack with a layer of HfO₂, less this stack's.", "check_against_measurements": "This method missed its check: for six elements, differences between mean shifts were 0.32 V off, where 0.25 was allowed and predicting no change gives 0.44. That supports a large change's direction, and not its size. The other quantities are unchecked. Measured with Sc alone, in other stacks: −0.05 V for a whole film of its oxide, with fixed charge taken out (Adachi et al., ECS Transactions 11(4), 157, 2007). Measured with Sr alone, in other stacks: the most negative of five caps of unknown dose (Kirsch et al., Applied Physics Letters, 2008), whose shifts were 0.25 to 0.6 V in size (Sivasubramani et al., VLSI Symposium 2007).", "limits": "There is no silicon channel, gate metal or fixed charge, and the layer was put at the interface by hand. The potentials have no explicit long-range electrostatics. PET-MAD's energies favour large dipoles more than r²SCAN's do, so it probably exaggerates differences between layers. The slab's free faces can set its gap. The melt's height is fixed by an assumed volume for each oxide, which the added thickness mostly repeats.", "note": "This is one small glass. Its step scatters from glass to glass by 0.6 to 1.2 V, depending on the layer, so only the mean of many is a prediction. A state's shares are as the DFT code divides it among the atoms, and another division would give other shares.", "zero_of_the_shifts": "The blank only adds HfO₂ to HfO₂, which should shift nothing, yet its vacuum step lies 0.26 ± 0.05 V from that of the stack with no layer, for an unknown cause. So the zero of these shifts is unsure by about that much, and those from the blank were mostly more negative than the measured ones.", "threshold_shift_of_all_cells_V": {"mean": -0.955, "standard_error": 0.077, "cells": 127, "mean_from_the_stack_with_no_layer": -0.691}, "r2SCAN": {"vacuum_step_hafnia_less_silica_eV": 0.225, "slab_gap_eV": 3.523, "highest_filled_state_shares": {"O": 0.95, "Si": 0.0, "Hf": 0.05, "Sr": 0.0, "Sc": 0.0}, "lowest_empty_state_shares": {"O": 0.68, "Si": 0.23, "Hf": 0.01, "Sr": 0.07, "Sc": 0.01}, "threshold_shift_V": -1.818, "largest_force_left_eV_per_angstrom": 0.074, "dopants": {"Sc": {"effective_coordination_number": 5.31, "oxygen_bond_angstrom": 2.101, "share_of_its_oxygens_on_Si": 0.11, "share_of_its_oxygens_on_Hf": 0.78}, "Sr": {"effective_coordination_number": 4.78, "oxygen_bond_angstrom": 2.511, "share_of_its_oxygens_on_Si": 0.28, "share_of_its_oxygens_on_Hf": 0.72}}, "Si_O_Si_bridges": 45, "oxygens_on_one_Si": 6, "O_O_bonds": 0}, "structure_from_the_learned_potentials": {"cell_angstrom": [10.5, 10.5, 29.0], "elements": "O O O Si O Si O Si O O O Si Si O Si O Si O O Si O O O Si Si O O O Si Si O Si O Si O Si O Si O Si O O Si O Si O O O O Si O O O O O O O O O O Si O Si O Si O O O O O Si O O O O O Hf O Hf Hf Hf Hf O O O O Hf O O Hf O O Hf O O Hf O O Hf O O O Hf O O O O Hf O Hf Hf O O O Hf O Hf O Hf O Hf O O Hf O O O O O O O O O O Hf Hf O Hf O Hf O O Hf O O Sr O Sr Sc Sr Sr O Sc O Sr O O Sr O O O", "tags": "00010110010111000001011011011100011010101001101101001010110000110101000111112111221121212222221222112111212122122211121211122221211211212212211211111111111111111", "positions_angstrom": [[5.747, 2.725, 7.627], [1.735, 3.892, 5.659], [0.318, 4.396, 7.805], [6.219, 3.097, 9.105], [6.294, 5.914, 7.487], [4.576, 3.65, 11.588], [9.889, 5.922, 10.031], [0.259, 4.372, 6.178], [9.318, 0.576, 5.397], [5.607, 2.436, 12.149], [5.131, 6.697, 5.392], [9.83, 7.359, 10.859], [0.6, 5.149, 9.213], [2.998, 3.218, 11.795], [8.843, 1.992, 6.057], [10.344, 5.91, 5.774], [7.461, 5.685, 8.589], [9.013, 8.357, 6.037], [1.593, 8.544, 7.761], [6.154, 9.314, 12.929], [6.5, 4.325, 5.436], [5.889, 8.896, 9.547], [9.795, 0.232, 12.781], [5.953, 2.95, 6.038], [1.759, 7.897, 9.234], [6.108, 7.973, 11.917], [3.918, 0.04, 8.624], [0.49, 2.328, 12.062], [10.24, 5.708, 13.454], [4.382, 8.982, 8.932], [9.634, 3.344, 5.567], [9.035, 6.769, 6.239], [1.346, 0.962, 8.429], [1.414, 3.608, 11.708], [8.266, 2.105, 11.816], [6.416, 5.857, 5.858], [0.563, 8.26, 10.262], [2.049, 9.017, 6.278], [6.638, 1.718, 9.845], [10.226, 0.905, 8.46], [7.407, 1.372, 14.504], [4.352, 7.884, 7.73], [3.193, 3.701, 6.387], [1.768, 6.282, 9.055], [6.861, 7.933, 10.471], [0.735, 9.336, 5.421], [3.19, 8.374, 9.932], [6.89, 6.423, 9.905], [9.304, 1.963, 7.626], [6.78, 1.521, 11.445], [8.743, 6.346, 7.812], [9.842, 10.011, 7.733], [8.819, 5.048, 13.745], [4.4, 3.028, 5.474], [8.461, 8.238, 10.613], [3.531, 5.275, 6.868], [5.013, 3.755, 9.998], [4.9, 4.915, 12.472], [7.236, 1.981, 5.722], [2.794, 10.474, 6.386], [9.833, 9.723, 6.133], [7.792, 6.409, 5.284], [9.746, 1.367, 11.629], [9.845, 0.947, 10.056], [3.943, 6.858, 6.494], [1.139, 3.976, 10.162], [7.516, 4.09, 8.906], [10.053, 7.008, 12.414], [2.828, 7.73, 5.68], [3.059, 2.506, 7.509], [2.815, 0.906, 7.738], [6.601, 10.495, 11.882], [2.336, 2.832, 20.017], [4.029, 5.121, 18.057], [5.673, 9.204, 16.465], [0.383, 7.972, 17.791], [0.528, 5.624, 23.286], [5.583, 4.123, 16.043], [8.734, 10.448, 14.449], [0.652, 1.565, 19.617], [2.279, 8.288, 22.181], [7.527, 5.624, 23.286], [4.841, 6.821, 14.881], [7.722, 0.037, 18.289], [7.528, 6.876, 21.702], [5.843, 0.334, 19.877], [9.277, 8.287, 22.184], [5.794, 2.929, 20.008], [7.525, 4.152, 21.898], [5.774, 3.037, 22.188], [0.526, 9.403, 21.898], [9.276, 4.476, 23.713], [7.528, 0.372, 23.292], [7.525, 1.626, 21.71], [0.21, 10.376, 18.64], [0.527, 0.371, 23.292], [5.782, 9.725, 23.714], [2.277, 4.474, 23.716], [2.41, 3.873, 18.118], [0.802, 2.526, 17.862], [7.53, 9.405, 21.895], [5.988, 7.97, 19.946], [7.722, 6.846, 19.576], [7.235, 2.62, 17.816], [5.772, 1.668, 23.665], [9.506, 8.662, 15.586], [2.275, 6.916, 23.654], [0.414, 6.818, 19.576], [5.777, 6.919, 23.656], [4.026, 5.624, 23.284], [5.719, 4.017, 18.067], [4.024, 4.151, 21.896], [9.275, 9.723, 23.716], [9.279, 1.666, 23.665], [1.094, 7.865, 15.649], [9.296, 8.152, 20.042], [6.031, 9.294, 18.479], [2.274, 1.664, 23.667], [9.331, 9.448, 17.5], [5.774, 4.478, 23.71], [4.041, 1.234, 19.634], [7.058, 5.442, 18.261], [4.053, 9.941, 18.392], [2.275, 3.034, 22.191], [0.527, 6.876, 21.701], [4.027, 6.877, 21.701], [2.28, 9.722, 23.712], [2.798, 7.248, 16.608], [9.279, 6.917, 23.658], [4.128, 2.344, 17.964], [2.063, 8.007, 19.958], [0.527, 1.624, 21.709], [1.086, 5.25, 18.55], [2.3, 8.236, 14.165], [9.275, 3.036, 22.19], [2.093, 9.32, 18.432], [4.024, 1.625, 21.709], [5.78, 8.288, 22.182], [9.277, 5.592, 19.738], [4.029, 0.371, 23.292], [4.032, 9.404, 21.898], [9.274, 2.447, 19.943], [7.4, 1.632, 19.562], [0.527, 4.151, 21.899], [7.373, 9.016, 13.94], [6.873, 3.791, 13.901], [1.999, 9.8, 16.4], [7.221, 7.223, 15.597], [3.974, 8.56, 15.43], [9.337, 4.084, 17.948], [1.282, 1.527, 15.76], [2.262, 0.305, 19.852], [3.842, 5.457, 16.038], [0.379, 6.186, 14.855], [3.754, 7.107, 12.581], [7.762, 8.038, 17.854], [9.57, 0.589, 16.158], [5.827, 1.24, 16.209], [0.962, 4.808, 12.704], [4.74, 9.458, 13.623], [2.493, 3.929, 16.118]]}, "structure_after_r2SCAN": {"cell_angstrom": [10.5, 10.5, 29.0], "elements": "O O O Si O Si O Si O O O Si Si O Si O Si O O Si O O O Si Si O O O Si Si O Si O Si O Si O Si O Si O O Si O Si O O O O Si O O O O O O O O O O Si O Si O Si O O O O O Si O O O O O Hf O Hf Hf Hf Hf O O O O Hf O O Hf O O Hf O O Hf O O Hf O O O Hf O O O O Hf O Hf Hf O O O Hf O Hf O Hf O Hf O O Hf O O O O O O O O O O Hf Hf O Hf O Hf O O Hf O O Sr O Sr Sc Sr Sr O Sc O Sr O O Sr O O O", "tags": "00010110010111000001011011011100011010101001101101001010110000110101000111112111221121212222221222112111212122122211121211122221211211212212211211111111111111111", "positions_angstrom": [[5.747, 2.725, 7.627], [1.735, 3.892, 5.659], [0.318, 4.396, 7.805], [6.268, 3.051, 9.101], [6.294, 5.914, 7.487], [4.7, 3.488, 11.625], [9.972, 5.888, 10.03], [0.259, 4.372, 6.178], [9.318, 0.576, 5.397], [5.718, 2.25, 12.114], [5.131, 6.697, 5.392], [9.905, 7.338, 10.849], [0.683, 5.141, 9.199], [3.112, 3.089, 11.766], [8.843, 1.992, 6.057], [10.344, 5.91, 5.774], [7.461, 5.685, 8.589], [9.013, 8.357, 6.037], [1.593, 8.544, 7.761], [6.488, 9.336, 12.951], [6.5, 4.325, 5.436], [5.927, 8.89, 9.518], [10.026, 0.19, 12.633], [5.953, 2.95, 6.038], [1.802, 7.898, 9.228], [6.19, 8.02, 11.922], [3.918, 0.04, 8.624], [0.55, 2.406, 11.99], [10.535, 5.715, 13.399], [4.411, 8.986, 8.93], [9.634, 3.344, 5.567], [9.035, 6.769, 6.239], [1.346, 0.962, 8.429], [1.57, 3.595, 11.622], [8.377, 2.128, 11.775], [6.416, 5.857, 5.858], [0.599, 8.264, 10.228], [2.049, 9.017, 6.278], [6.766, 1.67, 9.778], [10.226, 0.905, 8.46], [7.797, 1.222, 14.44], [4.352, 7.884, 7.73], [3.193, 3.701, 6.387], [1.827, 6.29, 9.012], [6.915, 7.954, 10.466], [0.735, 9.336, 5.421], [3.227, 8.375, 9.922], [6.895, 6.43, 9.905], [9.304, 1.963, 7.626], [6.937, 1.441, 11.373], [8.743, 6.346, 7.812], [9.842, 10.011, 7.733], [9.165, 5.001, 13.77], [4.4, 3.028, 5.474], [8.526, 8.19, 10.587], [3.531, 5.275, 6.868], [5.08, 3.661, 10.026], [5.058, 4.723, 12.532], [7.236, 1.981, 5.722], [2.794, 10.474, 6.386], [9.833, 9.723, 6.133], [7.792, 6.409, 5.284], [9.855, 1.387, 11.59], [9.866, 0.959, 10.027], [3.943, 6.858, 6.494], [1.33, 3.962, 10.07], [7.516, 4.09, 8.906], [10.194, 7.008, 12.392], [2.828, 7.73, 5.68], [3.059, 2.506, 7.509], [2.815, 0.906, 7.738], [6.918, 10.404, 11.765], [2.964, 2.892, 19.776], [4.643, 5.119, 17.769], [6.196, 9.067, 16.348], [1.036, 8.008, 17.604], [1.175, 5.664, 23.064], [6.173, 4.148, 15.79], [9.156, 10.339, 14.384], [1.278, 1.621, 19.406], [2.926, 8.329, 21.96], [8.174, 5.665, 23.064], [5.331, 6.855, 14.588], [8.384, 0.013, 18.163], [8.176, 6.917, 21.481], [6.47, 0.375, 19.68], [9.924, 8.328, 21.963], [6.414, 2.968, 19.77], [8.173, 4.193, 21.677], [6.422, 3.077, 21.966], [1.174, 9.443, 21.677], [9.923, 4.517, 23.492], [8.176, 0.412, 23.07], [8.172, 1.666, 21.489], [0.853, 10.434, 18.419], [1.175, 0.412, 23.071], [6.429, 9.765, 23.492], [2.925, 4.515, 23.494], [3.024, 3.891, 17.874], [1.415, 2.552, 17.631], [8.177, 9.446, 21.673], [6.617, 7.981, 19.759], [8.345, 6.833, 19.37], [7.813, 2.584, 17.558], [6.42, 1.709, 23.443], [9.979, 8.586, 15.463], [2.923, 6.957, 23.432], [1.057, 6.823, 19.369], [6.424, 6.96, 23.434], [4.673, 5.665, 23.062], [6.335, 3.992, 17.819], [4.671, 4.192, 21.674], [9.922, 9.764, 23.495], [9.926, 1.707, 23.443], [1.607, 7.807, 15.485], [9.933, 8.171, 19.784], [6.658, 9.307, 18.324], [2.922, 1.705, 23.445], [9.934, 9.41, 17.386], [6.422, 4.519, 23.488], [4.675, 1.285, 19.438], [7.663, 5.438, 18.032], [4.677, 10.022, 18.206], [2.922, 3.074, 21.969], [1.174, 6.916, 21.479], [4.675, 6.917, 21.479], [2.927, 9.763, 23.49], [3.296, 7.066, 16.283], [9.927, 6.958, 23.436], [4.732, 2.368, 17.732], [2.712, 8.032, 19.741], [1.174, 1.665, 21.487], [1.714, 5.286, 18.289], [2.719, 8.233, 13.947], [9.922, 3.077, 21.968], [2.71, 9.393, 18.3], [4.672, 1.666, 21.487], [6.427, 8.329, 21.96], [9.917, 5.606, 19.493], [4.677, 0.412, 23.07], [4.679, 9.445, 21.676], [9.902, 2.488, 19.702], [8.025, 1.659, 19.329], [1.174, 4.192, 21.677], [7.781, 8.906, 13.799], [7.299, 3.636, 13.752], [2.726, 9.726, 16.219], [7.698, 7.098, 15.498], [4.456, 8.528, 15.318], [9.942, 4.104, 17.688], [1.868, 1.46, 15.591], [2.889, 0.366, 19.689], [4.437, 5.377, 15.73], [0.782, 6.152, 14.744], [4.001, 6.922, 12.491], [8.354, 8.025, 17.679], [10.188, 0.516, 15.958], [5.995, 1.089, 15.932], [1.219, 4.871, 12.548], [5.214, 9.789, 13.774], [3.109, 3.842, 15.852]]}, "run_times": ["melt and quench of 2 cells with the learned potential PET-MAD, 64 runs (161 atoms): 1,983 to 5,101 s each on 4 vCPUs (AMD EPYC, Intel Xeon).", "r²SCAN relaxation, 127 runs (161 atoms): 94 to 748 s each on 16 vCPUs (AMD EPYC, Intel Xeon).", "HSE06 single point, 4 runs (161 atoms): 388 to 964 s each on 16 vCPUs (AMD EPYC, Intel Xeon)."]}